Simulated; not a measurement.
{"formula": "Ti12Al3Sb", "space_group": "Pmmm", "property": "plasma frequency and Fermi velocity", "method": {"name": "r²SCAN", "program": "The DFT code and BoltzTraP2 26.3.1", "known_error": "In our tests on 28 metals, its plasma frequencies missed the measured ones by 13% in the median and were mostly too high, most of all in the magnets Fe and FeSn, at 1.7 and 2.6 times the measured."}, "notes": ["BoltzTraP2 interpolated the bands from 855 irreducible k-points. The sums over the Fermi surface are at 300 K, without spin–orbit coupling. The plasma frequency is Drude's, unscreened. All electrons are taken to have one mean free path λ, which isn't calculated. Correlations that make electrons heavier are left out.", "These are the figures of the magnetic order that is given, and can change much with that order.", "The remaining notes are on the crystal's structure and ground state.", "r²SCAN can give a metal moments that are too large, or that the real one lacks, and can choose the wrong order."], "caution": "The crystal's structure or ground state is in some doubt; see the notes after the results.", "structure": {"cell": {"a": 5.184, "b": 5.183, "c": 10.332}, "sites": [["Ti", "2i", 0.2516, 0, 0], ["Ti", "2j", 0.2451, 0, 0.5], ["Ti", "2r", 0, 0.5, 0.125], ["Ti", "2r", 0, 0.5, 0.3719], ["Ti", "4v", 0.5, 0.2476, 0.2444], ["Al", "1f", 0.5, 0.5, 0], ["Al", "2q", 0, 0, 0.2511], ["Sb", "1h", 0.5, 0.5, 0.5]], "relaxed_in": "r²SCAN", "starting_structure": "a calculated one from the Alexandria database"}, "values": {"plasma_frequency_eV": 2.37, "rms_fermi_velocity_1e5_m_per_s": 1.96, "resistivity_times_mean_free_path_1e-16_ohm_m2": 19.3, "lowest_plasma_frequency_eV": 2.31, "highest_plasma_frequency_eV": 2.4, "resistivity_times_mean_free_path_along_best_axis_1e-16_ohm_m2": 18.7, "resistivity_times_mean_free_path_along_worst_axis_1e-16_ohm_m2": 20.4, "spin_polarisation_of_current_percent": 14}, "ground_state": {"method": "r²SCAN", "program": "dft", "energy_above_hull_meV_per_atom": 49, "magnetic_order": "ferromagnetic", "kind_of_order_is_decided_in_this_method": false}, "notes_on_the_results": {"notes": ["The plasma frequency is 2.40 eV along b, 2.39 along a and 2.31 along c, with a root mean square of 2.37.", "The resistivity times λ is 18.7 × 10⁻¹⁶ Ω m² along a, 19.0 along b and 20.4 along c, with a harmonic mean of 19.3.", "The mean plasma frequency is 1.79 eV for the majority spin and 1.55 eV for the minority spin, which add in squares. In these sums the two spins have 0.68 and 0.29 states per eV and atom, with root-mean-square velocities of 1.77 and 2.34 × 10⁵ m/s. With one relaxation time, the current's spin polarisation is 14%, in favour of the majority spin.", "The remaining notes are on the crystal's structure and ground state.", "The magnetic order is undecided, since the lowest states are too close to rank with confidence."]}, "run_times": {"this_property": ["r²SCAN single point with band energies, 13 runs (16 atoms, 300 k-points, spin-polarised): from 29 s (bands at 64 k-points) to 2.9 min (bands at 150 k-points) on 16 vCPUs, summing to 18 min.", "BoltzTraP2, band interpolation and Boltzmann transport, 4 runs (16 atoms, 27 bands): from 5 s (150 irreducible k-points) to 9 s (855 irreducible k-points) on 4 vCPUs (AMD EPYC), summing to 25 s.", "Together these used 4.9 vCPU-hours."]}}